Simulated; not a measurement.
{"formula": "BaO", "space_group": "Fm-3m", "property": "the optical frequencies, with the atoms that move in each", "method": {"name": "lattice dynamics at Γ, starting from the crystal as relaxed in HSE06+D3", "program": "our DFT code", "run_in": "HSE06+D3", "as_run": ["Our DFT code calculated the vibrations at Γ by perturbation theory in HSE06+D3, for the relaxed crystal."], "in_general": "The harmonic frequencies at the zone centre of the primitive cell are calculated in the ground state's own method and magnetic order, for a metal or an insulator. They leave out the longitudinal shift, anharmonicity and the rest of the zone, so they can't show that a crystal is stable. Against 15 or more crystals' measurements, r²SCAN's and HSE06's highest frequency was typically 2 or 3% off, more if soft. Our DFT code gives the force constants, or VASP the forces on displaced atoms, from which our own scripts take them. The scripts impose the crystal's symmetry and the acoustic sum rule, and find the modes."}, "notes": ["Our DFT code calculated the vibrations at Γ by perturbation theory in HSE06+D3, for the relaxed crystal."], "values": {"lowest_optical_vibration_at_Γ_in_cm⁻¹": 119, "highest_vibration_at_Γ_without_the_longitudinal_shift_in_cm⁻¹": 119}, "structure": {"cell": {"a": 5.462}, "sites": [["Ba", "4a", 0, 0, 0], ["O", "4b", 0.5, 0.5, 0.5]], "relaxed_in": "HSE06+D3", "starting_structure": "a measured one from the Crystallography Open Database"}, "notes_on_the_results": {"notes": ["Optical vibrations at Γ in cm⁻¹: 119 (×3). Its kinetic energy is 90% O and 10% Ba. In a polar crystal these are the transverse frequencies.", "Each element's frequency in cm⁻¹, if one of its atoms moved in every primitive cell, all in step, with the other atoms held, as a root mean square over sites and directions: Ba 38 and O 113. That leaves out the forces between an atom and its own copies, the nearest 3.9 Å away, so an atom that moved alone could be far faster. The root mean square of all the frequencies at Γ, with the three acoustic ones as zero, is 84 cm⁻¹."]}, "run_times": {"this_calculation": ["Our DFT code, HSE06+D3 DFPT Γ-point phonons with their ground state (2 atoms, 7×7×7 k-mesh): 30 s on 16 vCPUs (Intel Xeon)."]}}